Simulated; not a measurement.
{"material": "amorphous Sn₀.₉Hf₀.₁O₁.₂₂N₀.₅₂ on GaN", "family": "amorphous insulators on GaN and silicon carbide", "design": {"channel": "GaN", "host": "Sn", "guest": "Hf", "share": 0.1, "nitrogen": 0.3}, "what": "one cell of amorphous Sn₀.₉Hf₀.₁O₁.₂₂N₀.₅₂", "formula": "Hf4Sn37N22O49", "method": "Quenched from the melt with the learned potential PET-MAD, which also gave the vibrations, and relaxed with its cell in r²SCAN (our DFT code). The gap with vibrations is from one snapshot, so its difference from the gap at rest is noisy. A gap is at Γ. It passes over one filled level for every 20 anions, and up to as many empty ones that are spread over fewer than ten atoms. The optical permittivity is from r²SCAN in VASP.", "check_against_measurements": {"summary": "Barriers for holes were compared with 18 photoemission values from three groups, mostly of simple oxides on GaN. A change of insulator within one group's values was 0.63 eV off, against 1.03 eV for predicting no change, but among the metal oxides alone it was hardly better than predicting no change. Barriers for electrons failed the same check (1.6 eV off, no better than no change), and oxynitrides, the interface's own dipole and the other properties are unchecked.", "properties": {"barrier for holes": {"bar": "missed, with an error in a change of 0.63 eV, where 0.5 was allowed and predicting no change gives 1.03", "least_change_taken_as_resolved": "0.65 eV"}}, "failed": {"barrier for electrons": "an error in a change of 1.63 eV, against a bar of 0.50 and 1.60 for predicting no change"}}, "caveats": ["The hybrid's gaps of these glasses can miss those of real films by about 2 eV either way. Silica's is 9.9 eV against a measured 8.9 (Afanas'ev and Stesmans, 2000), and MgO's barriers on GaN are 2.3 eV for holes and 0.1 for electrons, against a measured 1.2 and 2.8 (Supardan and colleagues, 2019)."], "caution": "Some of these results are doubtful; see the notes after them.", "quench_ps": 13.8, "partly_crystallised": false, "density_g_cm3": 6.376, "optical_permittivity_zz": 10.106, "gap_ev": {"r2scan": 2.294, "hse06": 3.035, "dielectric_dependent_pbe0": 2.641, "dielectric_dependent_pbe0_with_vibrations": 2.502}, "cations": {"Hf": {"anions_around": 6.25, "median_bond_angstrom": 2.159}, "Sn": {"anions_around": 5.162, "median_bond_angstrom": 2.098}}, "largest_force_left_ev_angstrom": 0.065, "structure_from_learned_potential": {"lattice_angstrom": [[11.7, 0.0, 0.0], [0.0, 11.7, 0.0], [0.0, 0.0, 11.7]], "sites_fractional": [["Sn", 0.1309, 0.3111, 0.5556], ["N", 0.3694, 0.9843, 0.8173], ["Sn", 0.0905, 0.7203, 0.8304], ["O", 0.5576, 0.2605, 0.3056], ["Sn", 0.7811, 0.1608, 0.5214], ["Sn", 0.7914, 0.8735, 0.8582], ["Hf", 0.2502, 0.2439, 0.0218], ["N", 0.3758, 0.3774, 0.0393], ["O", 0.485, 0.9276, 0.592], ["N", 0.7186, 0.3332, 0.7824], ["O", 0.0025, 0.9545, 0.6626], ["Sn", 0.4048, 0.3755, 0.6429], ["Sn", 0.1091, 0.024, 0.5315], ["O", 0.4832, 0.7635, 0.7991], ["O", 0.1712, 0.5708, 0.4878], ["N", 0.9904, 0.7386, 0.1518], ["O", 0.3151, 0.2131, 0.8716], ["Sn", 0.5457, 0.3883, 0.9705], ["O", 0.6462, 0.9397, 0.7749], ["Sn", 0.265, 0.5896, 0.3456], ["O", 0.1286, 0.8428, 0.943], ["O", 0.5835, 0.4034, 0.1519], ["Sn", 0.4512, 0.7613, 0.9796], ["Sn", 0.5025, 0.606, 0.4931], ["N", 0.6755, 0.8084, 0.3023], ["O", 0.3831, 0.6916, 0.4138], ["O", 0.6103, 0.2161, 0.5212], ["O", 0.0604, 0.2189, 0.187], ["N", 0.3271, 0.8496, 0.0597], ["O", 0.2516, 0.0772, 0.0727], ["Sn", 0.584, 0.5752, 0.1761], ["Sn", 0.6751, 0.198, 0.1869], ["O", 0.0379, 0.6855, 0.667], ["O", 0.1751, 0.6139, 0.0644], ["O", 0.0888, 0.8673, 0.4676], ["Sn", 0.8751, 0.3551, 0.6935], ["Sn", 0.9244, 0.4624, 0.4652], ["O", 0.237, 0.3907, 0.6718], ["Sn", 0.4253, 0.3548, 0.2159], ["N", 0.1358, 0.5462, 0.8369], ["N", 0.6723, 0.2504, 0.0204], ["N", 0.0164, 0.4302, 0.6104], ["Sn", 0.1764, 0.7803, 0.1115], ["Hf", 0.9912, 0.0932, 0.7709], ["O", 0.4988, 0.4225, 0.5034], ["N", 0.166, 0.4767, 0.251], ["Hf", 0.1964, 0.5703, 0.6499], ["Sn", 0.4948, 0.0841, 0.4972], ["Sn", 0.2666, 0.0585, 0.2549], ["Sn", 0.7883, 0.1989, 0.9016], ["O", 0.8587, 0.1767, 0.672], ["Sn", 0.9541, 0.8033, 0.5765], ["N", 0.299, 0.2343, 0.2102], ["O", 0.3988, 0.1963, 0.6239], ["Sn", 0.0031, 0.4419, 0.9029], ["Sn", 0.6411, 0.3702, 0.4256], ["Sn", 0.5382, 0.0433, 0.8752], ["O", 0.9394, 0.5294, 0.0397], ["Sn", 0.2522, 0.9631, 0.9468], ["O", 0.3614, 0.626, 0.9092], ["N", 0.6416, 0.5082, 0.7474], ["O", 0.8292, 0.5961, 0.5383], ["O", 0.8784, 0.5096, 0.7906], ["O", 0.1383, 0.3725, 0.9971], ["N", 0.8079, 0.8045, 0.6804], ["N", 0.6541, 0.4132, 0.8079], ["O", 0.2588, 0.9812, 0.6168], ["O", 0.1532, 0.9268, 0.2177], ["N", 0.8832, 0.7981, 0.4128], ["O", 0.9281, 0.0815, 0.465], ["N", 0.9455, 0.2811, 0.8485], ["N", 0.8598, 0.0394, 0.878], ["O", 0.254, 0.3245, 0.4411], ["O", 0.9127, 0.5479, 0.3183], ["Sn", 0.2603, 0.5026, 0.9676], ["N", 0.1189, 0.1629, 0.641], ["O", 0.3996, 0.0377, 0.3643], ["Sn", 0.7746, 0.6646, 0.3533], ["Sn", 0.777, 0.6299, 0.7162], ["O", 0.1401, 0.1001, 0.3742], ["O", 0.6684, 0.0271, 0.2121], ["O", 0.7983, 0.2044, 0.3068], ["O", 0.1661, 0.7141, 0.2793], ["O", 0.7306, 0.7021, 0.8802], ["O", 0.5236, 0.7314, 0.1344], ["O", 0.5577, 0.5593, 0.9935], ["O", 0.4387, 0.4135, 0.8132], ["N", 0.795, 0.3464, 0.5114], ["O", 0.1423, 0.0657, 0.8512], ["O", 0.4136, 0.5175, 0.2644], ["Sn", 0.162, 0.3135, 0.2944], ["Sn", 0.0389, 0.5699, 0.1844], ["O", 0.78, 0.8529, 0.0408], ["N", 0.6858, 0.0049, 0.4966], ["Sn", 0.8504, 0.6914, 0.0326], ["N", 0.6327, 0.5508, 0.3628], ["Sn", 0.6511, 0.87, 0.6159], ["O", 0.607, 0.7027, 0.5927], ["Sn", 0.9666, 0.1462, 0.3077], ["Sn", 0.0244, 0.8391, 0.3041], ["Sn", 0.4813, 0.5882, 0.7844], ["Hf", 0.2751, 0.1248, 0.7324], ["N", 0.3886, 0.5643, 0.6357], ["O", 0.7508, 0.6283, 0.1634], ["O", 0.0181, 0.3059, 0.4014], ["O", 0.5538, 0.9071, 0.996], ["Sn", 0.7724, 0.9403, 0.3541], ["O", 0.2398, 0.7388, 0.7216], ["O", 0.9167, 0.9831, 0.2611], ["Sn", 0.3603, 0.8579, 0.6949], ["Sn", 0.64, 0.8667, 0.142], ["O", 0.9339, 0.7549, 0.8888]]}, "structure_after_r2scan": {"lattice_angstrom": [[11.84, 0.082, -0.096], [0.082, 11.725, 0.162], [-0.096, 0.162, 11.632]], "sites_fractional": [["Sn", 0.1375, 0.3219, 0.5611], ["N", 0.3701, 0.983, 0.8189], ["Sn", 0.0882, 0.7263, 0.8278], ["O", 0.5523, 0.2601, 0.314], ["Sn", 0.7819, 0.1575, 0.518], ["Sn", 0.7955, 0.8722, 0.8508], ["Hf", 0.2467, 0.2496, 0.0277], ["N", 0.3743, 0.3768, 0.0446], ["O", 0.4846, 0.8944, 0.5812], ["N", 0.7242, 0.3269, 0.781], ["O", 0.0081, 0.9563, 0.6648], ["Sn", 0.4072, 0.3886, 0.6599], ["Sn", 0.1109, 0.0314, 0.531], ["O", 0.4833, 0.7668, 0.8115], ["O", 0.1801, 0.572, 0.4915], ["N", 0.9854, 0.7371, 0.1487], ["O", 0.3098, 0.2071, 0.8833], ["Sn", 0.5441, 0.375, 0.9745], ["O", 0.6458, 0.9351, 0.7714], ["Sn", 0.2666, 0.5881, 0.345], ["O", 0.1315, 0.8452, 0.9374], ["O", 0.5819, 0.399, 0.1545], ["Sn", 0.4382, 0.7784, 0.9821], ["Sn", 0.5066, 0.6072, 0.5041], ["N", 0.6792, 0.8044, 0.2973], ["O", 0.3856, 0.6841, 0.415], ["O", 0.6244, 0.2187, 0.532], ["O", 0.0522, 0.227, 0.1856], ["N", 0.3173, 0.8566, 0.0693], ["O", 0.2353, 0.081, 0.0719], ["Sn", 0.5844, 0.5695, 0.1764], ["Sn", 0.6672, 0.1982, 0.1948], ["O", 0.0432, 0.6934, 0.6625], ["O", 0.1733, 0.6177, 0.0658], ["O", 0.0844, 0.8765, 0.4655], ["Sn", 0.8742, 0.3526, 0.6876], ["Sn", 0.9277, 0.4588, 0.461], ["O", 0.2394, 0.4074, 0.6751], ["Sn", 0.4221, 0.3514, 0.2215], ["N", 0.1373, 0.554, 0.8369], ["N", 0.6678, 0.2402, 0.0219], ["N", 0.0157, 0.4308, 0.6113], ["Sn", 0.1663, 0.7834, 0.1096], ["Hf", 0.9915, 0.094, 0.7695], ["O", 0.4996, 0.4277, 0.5174], ["N", 0.1639, 0.4763, 0.2547], ["Hf", 0.2067, 0.5837, 0.6536], ["Sn", 0.466, 0.0648, 0.4684], ["Sn", 0.2565, 0.049, 0.2454], ["Sn", 0.7944, 0.1977, 0.9074], ["O", 0.8633, 0.1754, 0.6687], ["Sn", 0.9548, 0.8128, 0.5733], ["N", 0.2963, 0.2303, 0.2152], ["O", 0.3924, 0.2218, 0.6547], ["Sn", 0.0047, 0.4452, 0.8948], ["Sn", 0.6377, 0.3666, 0.4399], ["Sn", 0.5393, 0.0458, 0.8641], ["O", 0.941, 0.529, 0.0341], ["Sn", 0.2491, 0.9699, 0.9467], ["O", 0.3671, 0.6296, 0.927], ["N", 0.6433, 0.5008, 0.7463], ["O", 0.8269, 0.592, 0.5312], ["O", 0.8787, 0.5094, 0.7812], ["O", 0.1373, 0.3788, 0.9968], ["N", 0.8117, 0.8055, 0.676], ["N", 0.6564, 0.4051, 0.807], ["O", 0.2666, 0.989, 0.6109], ["O", 0.1354, 0.9283, 0.2081], ["N", 0.8852, 0.7927, 0.409], ["O", 0.9373, 0.0879, 0.4675], ["N", 0.9485, 0.2819, 0.8489], ["N", 0.8605, 0.0367, 0.8735], ["O", 0.2547, 0.3261, 0.443], ["O", 0.9145, 0.5498, 0.3152], ["Sn", 0.2602, 0.5079, 0.972], ["N", 0.123, 0.1682, 0.6404], ["O", 0.3914, 0.993, 0.324], ["Sn", 0.774, 0.6589, 0.3544], ["Sn", 0.7725, 0.6284, 0.7043], ["O", 0.1419, 0.1016, 0.3688], ["O", 0.6692, 0.025, 0.2111], ["O", 0.7963, 0.1999, 0.3095], ["O", 0.1659, 0.7159, 0.2799], ["O", 0.7353, 0.6955, 0.8705], ["O", 0.5304, 0.7265, 0.1206], ["O", 0.5692, 0.5446, 0.982], ["O", 0.4393, 0.4162, 0.8287], ["N", 0.8024, 0.3479, 0.5076], ["O", 0.1417, 0.0665, 0.8479], ["O", 0.4094, 0.5161, 0.2586], ["Sn", 0.1612, 0.3098, 0.2967], ["Sn", 0.0378, 0.5688, 0.1817], ["O", 0.7682, 0.8461, 0.031], ["N", 0.7007, 0.9985, 0.4935], ["Sn", 0.8443, 0.6856, 0.0279], ["N", 0.6303, 0.5487, 0.3653], ["Sn", 0.6536, 0.8709, 0.6108], ["O", 0.6233, 0.6958, 0.5994], ["Sn", 0.965, 0.1484, 0.3066], ["Sn", 0.0198, 0.8378, 0.3017], ["Sn", 0.4962, 0.5896, 0.8106], ["Hf", 0.2785, 0.1299, 0.734], ["N", 0.3994, 0.5759, 0.6544], ["O", 0.7489, 0.6191, 0.1594], ["O", 0.0205, 0.3081, 0.4014], ["O", 0.5399, 0.9223, 0.0021], ["Sn", 0.7723, 0.9368, 0.35], ["O", 0.2418, 0.748, 0.7249], ["O", 0.9147, 0.9858, 0.2629], ["Sn", 0.3642, 0.8593, 0.695], ["Sn", 0.6368, 0.8679, 0.1382], ["O", 0.9357, 0.7588, 0.892]]}, "notes_on_the_results": {"known_limit": "Against 12 measured cases on GaN and SiC, ten of this method's conduction edges were within about 0.8 eV, as often high as low. MgO's was about 3 eV too low, and that of an oxide of Al and Ti 1.5 eV too high. So a change in the barrier for electrons between insulators was no better than predicting none. "}, "run_times": ["r²SCAN and HSE06 on the channel's crystal in our DFT code (4 atoms): 11 s on 16 vCPUs (Intel Xeon).", "melt, quench and vibrations of the glass with PET-MAD, 6 runs (112 atoms): 2,591 to 2,926 s each on 4 vCPUs (AMD EPYC).", "r²SCAN relaxation of the glass in our DFT code, 6 runs (112 atoms): 140 to 654 s each on 16 vCPUs (AMD EPYC, Intel Xeon).", "levels of the glass in our DFT code, once with HSE06 and twice with dielectric-dependent PBE0, 5 runs (112 atoms): 381 to 610 s each on 16 vCPUs (AMD EPYC, Intel Xeon).", "melt and quench of the insulator on the channel with PET-MAD, 10 runs (291 atoms): 1,044 to 2,365 s each on 16 vCPUs (AMD EPYC).", "r²SCAN relaxation of the stack in our DFT code, 10 runs (381 atoms): 440 to 945 s each on 16 vCPUs (AMD EPYC, Intel Xeon)."]}